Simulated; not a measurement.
{"formula": "LaEuI4", "space_group": "C2/c", "property": "a calculation that gave no result", "of": {"calculation": "magnetocrystalline anisotropy", "settings": {"functional": "r2SCAN", "self-consistent": true}}, "method": {"name": "magnetocrystalline anisotropy, for the crystal as relaxed in r²SCAN+rVV10", "program": "dft"}, "notes": ["The remaining notes are on the crystal's structure and ground state.", "r²SCAN can make the volume of a compound of divalent Eu 5% too small.", "r²SCAN puts europium's filled 4f states too high, so the real gap may be much wider than r²SCAN's. The ground state leaves out spin–orbit coupling, which may narrow or close its gap.", "r²SCAN+rVV10 can choose the wrong magnetic order, or give one to a crystal that really has none."], "structure": {"cell": {"a": 10.196, "b": 14.754, "c": 7.452, "beta": 125.15}, "sites": [["La", "4e", 0, 0.0003, 0.25], ["Eu", "4e", 0, 0.6348, 0.25], ["I", "8f", 0.1248, 0.1803, 0.0926], ["I", "8f", 0.1912, 0.4377, 0.2597]], "relaxed_in": "r²SCAN+rVV10", "starting_structure": "a measured one from the Crystallography Open Database"}, "ground_state": {"method": "r²SCAN+rVV10", "program": "dft", "energy_above_hull_meV_per_atom": 0, "magnetic_order": "antiferromagnetic"}, "notes_on_the_results": {"notes": ["The anisotropy is not settled, since the spins' response to spin–orbit coupling comes out unstable. An unstable response may be the method's fault, or the calculated collinear order may be no minimum."]}, "run_times": {"this_calculation": ["r²SCAN single point with force-theorem magnetic anisotropy, stopped by an error, 3 runs (24 atoms, 18 k-points, spin-polarised): 6.0 to 14 min each on 16 vCPUs (AMD EPYC), summing to 27 min."]}}